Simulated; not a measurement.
{"formula": "AlAs", "space_group": "P6_3mc", "property": "doping limits", "method": {"name": "r²SCAN supercells of the charged native defects, at one k-point, corrected for their size, and set against HSE06's band edges", "program": "VASP 6.6.1, with our DFT code for the band edges and the permittivity, and pydefect 0.10.1 for the correction", "known_error": "Where two crystals' limits differed by 0.75 eV or more, the one with the lower value had reached the higher measured carrier density in 26 of 26 p-type pairs, mostly against three oxides, and 36 of 47 n-type ones, and in wide gaps the limits can be too hopeful by 0.7 eV or more."}, "notes": ["The limits are from vacancies of Al and As; interstitial Al and As; the antisites As on Al and Al on As. Net charges are in brackets, with any spin. With its electrons paired, each is taken at its usual charges, or, if it has none, at growing charges of both signs, up to one that is too great for it, and beyond 4 only as far as its ions' full charges lead. Unpaired electrons are tried where one of those states has a level for them. A listed state needn't be the defect's stable one anywhere in the gap, and at a high charge may include carriers that the host traps beside it. The supercell has 48 atoms, and its images lie 10.4 Å apart. There, at one mean-value k-point, away from Γ, VASP relaxed 46 defect structures with PBEsol, and then, with r²SCAN, each defect's best at each charge that it held. A relaxation stops, often at its first step in the second functional, once it is predicted to gain under 4 meV more in the first or 8 meV in the second, and that gain is counted. One that runs out of steps may have up to 50 meV left. The size correction (after Kumagai and Oba) uses a static permittivity of 10.0 to 10.7 by axis.", "A limit is the Fermi level at which the first of these native defects costs nothing, and says nothing of whether a dopant dissolves or is shallow.", "The remaining notes are on the crystal's structure and ground state.", "The gap in r²SCAN is typically 20 to 30% too narrow, by our tests."], "structure": {"cell": {"a": 4.007, "c": 6.586}, "sites": [["Al", "2b", "1/3", "2/3", 0], ["As", "2b", "1/3", "2/3", 0.3744]], "relaxed_in": "r²SCAN", "starting_structure": "a calculated one from the Alexandria database"}, "values": {"host_band_gap_eV": 2.39, "p_type_limit_above_valence_band_eV": -0.58, "n_type_limit_below_conduction_band_eV": -0.14, "growth_for_these_limits": "the best for each doping"}, "ground_state": {"method": "r²SCAN", "program": "our DFT code", "energy_above_hull_meV_per_atom": 6, "magnetic_order": "none"}, "notes_on_the_results": {"notes": ["Aligned by the mean electrostatic potential, HSE06's valence-band top lies 0.22 eV below r²SCAN's, and its conduction-band bottom 0.05 eV above r²SCAN's, whose gap is 2.12 eV with the supercell's settings. The chemical potentials are bounded by the crystal's competing phases, calculated in our DFT code with r²SCAN at 0 K. Any lower form of its own formula is ignored.", "p-type limit: −0.58 eV, counted from the valence-band top into the gap, and so inside the band. Only with the Fermi level there would interstitial Al (3+) and As on Al (2+) cost nothing. This is in the growth that favours p-type doping most, with chemical potentials, counted from the elements at 0 K, of −0.68 eV for Al and −0.56 eV for As.", "In that growth, with the Fermi level at the valence-band top, the formation energies, in the order in which the donors would pin it, are 1.74 eV for interstitial Al (3+), 1.16 eV for As on Al (2+), 2.40 eV for the As vacancy (3+), 1.76 eV for interstitial Al (2+, spin 1/2), 3.03 eV for interstitial As (3+), 2.66 eV for the As vacancy (2+, spin 1/2), 1.62 eV for As on Al (+, spin 1/2), 3.25 eV for interstitial As (2+, spin 1/2), 2.35 eV for interstitial Al (+), 2.77 eV for the As vacancy (+) and 3.30 eV for interstitial As (+). Interstitial Al (3+) has 6 As at 2.56 to 3.04 Å and 3 Al at 2.77 to 2.80 Å.", "n-type limit: −0.14 eV, counted from the conduction-band bottom into the gap, and so inside the band. Only with the Fermi level there would the Al vacancy (3−) cost nothing. By HSE06's edges that is too near the edge to tell whether n-type doping is hindered. This is in the growth that favours n-type doping most, with chemical potentials, counted from the elements at 0 K, of 0.00 eV for Al and −1.24 eV for As, in equilibrium with elemental Al.", "In that growth, with the Fermi level at the conduction-band bottom, the formation energies, in the order in which the acceptors would pin it, are 0.43 eV for the Al vacancy (3−), 0.84 eV for Al on As (2−), 1.46 eV for the As vacancy (3−), 2.26 eV for the As vacancy (4−, spin 1/2), 1.41 eV for the Al vacancy (2−, spin 1/2), 1.84 eV for the As vacancy (2−, spin 1/2), 3.70 eV for interstitial As (3−), 1.61 eV for Al on As (−, spin 1/2), 4.09 eV for interstitial As (2−, spin 1/2), 2.26 eV for the As vacancy (−) and 3.20 eV for interstitial As (−). Where a defect costs more at a greater charge, by these energies it never takes that charge with the Fermi level in the gap. Around the Al vacancy (3−), its 4 nearest As (at first 2.46 Å away) move about 0.15 Å inwards.", "The remaining notes are on the crystal's structure and ground state.", "The crystal lies 6 meV per atom above another structure of this formula, a measured one (COD 1540257) in space group F-43m."]}, "run_times": {"this_property": ["Our DFT code, r²SCAN single point (4 atoms, 144 k-points): 5 s on 4 vCPUs (Intel Xeon).", "Our DFT code, HSE06 single point with band energies (4 atoms, 144 k-points, bands at 1 k-point): 11 s on 16 vCPUs (Intel Xeon).", "Our DFT code, r²SCAN single point with band energies (4 atoms, 245 k-points, bands at 4 k-points): 6 s on 4 vCPUs (Intel Xeon).", "Our DFT code, r²SCAN DFPT Γ-point phonons, permittivity and Born charges with their ground state (4 atoms, 196 k-points, 600-point k-mesh for the density and further k-points of its own for the field's response): 38 s on 4 vCPUs (AMD EPYC).", "pydefect, finite-size charge corrections, 68 runs: 2 to 5 s each on 4 vCPUs, summing to 3.3 min.", "Its runs, timed or not, include those on the perfect crystal, and any on an element, but not those behind its hull of competing phases."]}}